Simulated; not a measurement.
{"formula": "TiNbPdAl", "space_group": "P4mm", "property": "orbital make-up of the electronic states", "method": {"name": "r²SCAN, with Löwdin's projections of the states", "program": "our DFT code", "known_error": "In our tests on 61 crystals, our DFT code and VASP agreed within 0.05 eV on a centre and 1 point on a share nine times in ten, but another choice of orbitals often changes a share by 10 to 60% of itself, and typically moves a centre by 0.1 eV, or by 0.3 for an early metal's d and 0.7 for a metal's p."}, "notes": ["Our DFT code projects the states on free atoms' orbitals, made orthogonal by Löwdin's method, and our own script averages over energy, so counts and shares are approximate.", "A shell's centre is the mean energy of the middle 80% of its filled states, over all its element's atoms, and its marks are the means around their 10% and 90% points. Its count includes its share of the bonds, so a formally empty shell has one too.", "Energies are from the Fermi level, and states are counted down to −12 eV, or −17 for Ti 3d, Nb 4d and Al 3p. A shell may have gaps between its marks, so its centre is a mean and needn't be a level. Weight in a distant band can pull a mark far out, and the centre too.", "Densities of states are of both spins, and are converged to about 5%, except beside narrow peaks and in dips. Those at the Fermi level are averaged over about 0.1 eV, so beside a steep edge they take in its tail.", "The rest of the states lies in shells that aren't named, such as most elements' outer s, or in no orbital, as between the atoms. Most metals' empty p shells aren't projected on, so their neighbours' counts and shares take in part of that weight."], "caution": "The crystal's structure or ground state is in some doubt; see the notes after the results.", "structure": {"cell": {"a": 2.865, "c": 7.817}, "sites": [["Ti", "1a", 0, 0, 0], ["Nb", "1b", 0.5, 0.5, 0.2849], ["Pd", "1b", 0.5, 0.5, 0.7503], ["Al", "1a", 0, 0, 0.5417]], "relaxed_in": "r²SCAN", "starting_structure": "a calculated one from the Alexandria database"}, "values": {"filled_shells": {"Ti 3d": {"electrons_per_atom": 2.8, "centre_eV": -1.45, "lower_mark_eV": -3.9, "upper_mark_eV": -0.3}, "Nb 4d": {"electrons_per_atom": 4.4, "centre_eV": -1.87, "lower_mark_eV": -3.9, "upper_mark_eV": -0.5}, "Pd 4d": {"electrons_per_atom": 9.3, "centre_eV": -4.02, "lower_mark_eV": -5.6, "upper_mark_eV": -2.3}, "Al 3p": {"electrons_per_atom": 2.2, "centre_eV": -3.67, "lower_mark_eV": -7.3, "upper_mark_eV": -0.8}}, "states_at_the_fermi_level_per_eV_per_atom": 0.4, "mean_states_per_eV_per_atom_in_ranges_from_the_fermi_level": {"−1.5 to 0 eV": 0.83, "−0.3 to 0 eV": 0.46, "0 to 0.3 eV": 0.71, "0 to 1.5 eV": 0.72}, "shares_at_the_fermi_level_percent": {"Ti 3d": 46, "Nb 4d": 26, "Al 3p": 11, "Pd 4d": 8, "the rest": 8}, "states_at_the_fermi_level_per_eV_per_atom_of_its_element": {"Ti 3d": 0.73, "Nb 4d": 0.42, "Pd 4d": 0.13, "Al 3p": 0.18}}, "ground_state": {"method": "r²SCAN", "program": "our DFT code", "energy_above_hull_meV_per_atom": 60, "magnetic_order": "antiferromagnetic", "kind_of_order_is_decided_in_this_method": false}, "notes_on_the_results": {"notes": ["Within 1.5 eV of the Fermi level the density of states, per eV and atom and averaged over about 0.1 eV, is highest (1.33) at the upper end of that range. Within 1.5 eV of the Fermi level it is lowest (0.38) at −0.05 eV.", "The remaining notes are on the crystal's structure and ground state.", "The magnetic order is undecided, since the lowest states are too close to rank with confidence. DFT often gives a metal weak moments that the real one lacks, so this one's may not be real.", "In its magnetic order, a distortion strains the crystal by up to 0.6%, which is averaged out in the structure that is given."]}, "run_times": {"this_property": ["Our DFT code, r²SCAN single point with density of states (8 atoms, 360 k-points, 2,484-point k-mesh for the density of states, spin-polarised): 75 s on 16 vCPUs (AMD EPYC)."]}}